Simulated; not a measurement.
{"property": "adsorption energy", "adsorbate": "NF3", "adsorbate_name": "nitrogen trifluoride", "adsorbate_formula": "F3N", "surface": "Ir(111), with a quarter layer of O in fcc hollows (2×2)", "series": ["Adsorption of fluorinating gases on Ir(111), with a quarter layer of O in fcc hollows (2×2), changing the gas", "Adsorption of the compounds MF3 on Ir(111), with a quarter layer of O in fcc hollows (2×2), changing the central atom M", "Adsorption of NF3 on metals with adsorbed O, changing the metal, with its usual cover of O"], "definition": "The energy of the slab with one adsorbate, less those of the relaxed clean slab and the free adsorbate, so that a negative one means binding. It has no zero-point, thermal or spin–orbit term.", "method": "Plane-wave PAW DFT, with a dipole correction and Gaussian smearing of 0.2 eV, extrapolated to none. r²SCAN+rVV10 relaxed the slabs at a cutoff of 570 eV with a shifted 2×2 mesh, and their energies are single points with a shifted 3×3 mesh. rev-vdW-DF2 and vdW-DF2 each relaxed the lowest structure and its references again, with no search of its own (so a looser form may be lower in it) and with the slab scaled to its own lattice, at 510 eV (570 for vdW-DF2). The free adsorbate is in a box, at Γ with 0.01 eV of smearing. The DFT code's cutoffs are the middle of a smooth edge, and its single points have its search for lower electronic states. The slab's runs have no spin.", "slab": "The slab was cut from the bulk crystal, with 4 atomic layers. The lowest 2 are held at the bulk's places. Its cell has 64 Ir and 4 O, and one adsorbate on one side, which is 0.98 per nm².", "search": "The learned potential PET-MAD with D3 and another learned potential proposed poses from 208 starts and 48 further moves. DFT took a few steps in 11 trials, and went on to relax 5. The search was for the whole molecule, and didn't look for its reactions, whose products may lie much lower. Starts were put in contact, so a barrier may lie between the gas and a structure here.", "known_errors": "This sort of face wasn't checked against measurements. On others r²SCAN+rVV10 mostly bound small adsorbates too strongly, with mean errors of 23% for atoms, radicals and CO on bare metals, 31% for other molecules there and 41% on bare conducting compounds. Against the RPA on its own structures, on Cu, Ru, Mo and TiN, r²SCAN+rVV10 bound molecules more strongly by 0.42 eV on average (44%, in 38 cases), and atoms and radicals by 0.45 eV (12%, in 17). rev-vdW-DF2 did so by 21% and 13%. In 70 random cases, two searches that were at least as thorough as this one differed by over 0.05 eV in five (by up to 1.2 eV, or about 50%), and in a sixth only one of them found a minimum with the molecule whole. So a lower structure is missed in a few per cent or more. In 25 cases, 1.3 to 2 times the area moved the energy by 0.02 eV on average (1%), and 0.19 at most. On ten metallic faces two more held layers moved CO's and O's energies by 0.06 eV on average (2%), and by 0.13 at most. ", "adsorption_energy_eV": {"r²SCAN+rVV10": -0.65, "rev-vdW-DF2": -0.42, "vdW-DF2": -0.22}, "agreement": "The 3 functionals agree on the sign. They span 0.43 eV, or 66% of r²SCAN+rVV10's value.", "lower_product_from_another_start": {"about": "So in r²SCAN+rVV10 the whole adsorbate is at best metastable. The barrier to this wasn't calculated and may be high, and other products may lie lower.", "binding": "It is split into NO (with O from the slab, with no bond to the surface) and 3 × F (bonded to the surface's Ir). Within the adsorbate 3 F–N bonds opened. Within the slab 3 Ir–O bonds opened.", "energy_from_the_same_zero_eV": {"r²SCAN+rVV10": -3.67, "rev-vdW-DF2": -3.41, "vdW-DF2": -3.91}}, "in_r²SCAN+rVV10": {"geometry": {"about": "A bond here is a distance within 0.4 Å of the sum of two covalent radii, or 0.3 Å with H.", "binding": "Its N is bonded to 1 Ir of the surface.", "bonds_to_the_surface": {"adsorbate N (which had bonds to 3 F) to surface Ir": {"ang": [2.07], "bond_index_ICOBI": [0.44]}}, "height_of_its_lowest_N_over_the_outermost_O_ang": 0.96, "its_most_changed_bonds_free_and_adsorbed_ang": {"F–N": [[1.381, 1.388], [1.381, 1.388], [1.381, 1.388]]}, "angles_free_and_adsorbed_deg": {"at its bonded N": [[101.6, 101.6, 101.6], [101.0, 101.1, 101.1]]}, "largest_move_in_the_slab_but_for_H_ang": {"Ir": 0.16}, "shortest_distance_to_its_periodic_images_ang": 8.7}, "parts_of_the_energy_eV": {"straining_the_slab": 0.17, "straining_the_adsorbate": 0.0, "joining_the_two_in_those_shapes": -0.82}, "rVV10's_term_within_the_whole_eV": -0.33, "bader_charges_e": {"net_on_the_adsorbate's_atoms": -0.05, "at_its_closest_bonds_before_and_after": {"adsorbate N (which had bonds to 3 F)": [0.88, 0.74], "surface Ir": [-0.06, 0.1]}}, "dipole_of_the_free_adsorbate_debye": 0.22, "work_function_clean_and_covered_eV": [5.76, 5.47], "d_band_centre_of_the_clean_site_from_the_fermi_level_eV": {"Ir": -2.27}, "vibrations": {"about": "Harmonic and unscaled. The slab is fixed. Modes against the surface are rough, and those under 100 cm⁻¹ aren't listed.", "free_per_cm": [1048, 856, 853, 647, 484, 484], "adsorbed_per_cm": [811, 755, 754, 652, 484, 484, 243, 243, 153], "change_of_zero_point_energy_on_adsorption_eV": 0.02}, "other_relaxed_structures": [{"binding": "No atom of it is within bonding distance of the surface, and it has no ordinary hydrogen bond.", "energy_from_the_same_zero_eV": -0.31}], "structure": {"about": "In Å, from the slab's nearest atom, with z along the outward normal.", "cell_ang": [[10.844, 0.0, 0.0], [-5.422, 9.391, 0.0], [0.0, 0.0, 25.0]], "adsorbate": ["N 0.00 0.00 2.07", "F 1.08 -0.61 2.70", "F -0.01 1.24 2.70", "F -1.06 -0.63 2.70"], "nearest_atoms_of_the_slab": ["Ir 0.00 0.00 0.00", "O 2.71 1.57 1.11", "O 0.00 -3.13 1.11", "O -2.71 1.57 1.11", "Ir 2.73 -0.06 -0.10", "Ir -1.30 2.40 -0.10", "Ir -1.42 -2.32 -0.10", "Ir 1.30 2.39 -0.10", "Ir 1.42 -2.33 -0.10", "Ir -2.73 -0.07 -0.10"]}}, "as_the_other_functionals_relaxed_it": {"rev-vdW-DF2": {"lattice_longer_by_percent": 0.6, "bond_from_its_N_to_Ir_ang": 2.02}, "vdW-DF2": {"lattice_longer_by_percent": 4.0, "bond_from_its_N_to_Ir_ang": 1.97}}, "orbital_levels_from_the_vacuum_eV": {"about": "An empty level within 1.2 eV of the vacuum is left out.", "r²SCAN+rVV10": {"free_adsorbate": {"highest_filled": -9.03}}}, "runs_below": "They are those on the slab with its adsorbate, and any that ran out of memory. The references' had like inputs, and are left out with their warnings. The first steps were stopped after six on purpose, which the DFT code can call a failure.", "run_times": ["relaxations with a learned potential, and not DFT (72 atoms): 13 s on one shared H100.", "search for poses with the learned potential PET-MAD-S 1.6.0 and D3 (72 atoms): 851 s on 16 vCPUs (AMD EPYC).", "r²SCAN+rVV10 first steps from several poses in the DFT code, 4 runs (72 atoms): 153 to 730 s each on 8 vCPUs (AMD EPYC).", "r²SCAN+rVV10 relaxation (72 atoms): 208 s on 8 vCPUs (AMD EPYC).", "r²SCAN+rVV10 forces at displaced structures, for vibrations, in the DFT code (72 atoms): 2,319 s on 8 vCPUs (Intel Xeon).", "r²SCAN+rVV10 single point, 3 runs (72 atoms): 314 to 654 s each on 8 vCPUs (AMD EPYC, Intel Xeon).", "rev-vdW-DF2 relaxation, 2 runs (72 atoms): 104 to 401 s each on 8 vCPUs (AMD EPYC, Intel Xeon).", "rev-vdW-DF2 single point, 2 runs (72 atoms): 333 to 370 s each on 8 vCPUs (Intel Xeon).", "vdW-DF2 relaxation, 2 runs (72 atoms): 154 to 250 s each on 8 vCPUs (AMD EPYC).", "vdW-DF2 single point, 2 runs (72 atoms): 120 to 150 s each on 8 vCPUs (AMD EPYC)."]}